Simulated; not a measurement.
{"formula": "Li2AgSn", "space_group": "F-43m", "property": "surface energy and work function", "of": {"face": "(1 1 1)", "terminations": ["half a plane of Li, with Li at 0.94 Å and Sn at 1.89 Å beneath it as cut", "half a plane of Li, with Ag at 0.94 Å beneath it as cut"]}, "method": {"name": "r²SCAN on a slab", "program": "dft", "known_error": "In our r²SCAN tests, work functions were 0.2 eV too low on average and up to 0.7 (37 faces of 16 crystals), and five elements' mean surface energies within 21% of measurement; compounds' are untested."}, "notes": ["The surface stress is rough: in our test on one face of a metal, it went from 0.8 to 1.9 N/m with the mesh and the thickness.", "The cut leaves half of one plane on each side, and a face that ends in a whole plane can have very different values.", "The cut breaks 27.0 Li–Ag (2.83 to 3.27 Å), 21.6 Li–Sn (2.83 to 3.27 Å), 10.8 Li–Li (2.83 Å) and 5.4 Ag–Sn (2.83 Å) bonds per nm², for the two new faces together.", "The slab's two sides differ, so its energy and stress are their means, and any pair of numbers is in the order of the terminations.", "The slab is bare and stoichiometric. A learned potential (PET-OMat) chose its cut and starting positions, from which r²SCAN relaxed it, with its middle held. A reconstruction may have been missed, and no other thickness was tried.", "The values leave out spin–orbit coupling."], "values": {"mean_surface_energy_J_per_m2": 0.75, "work_function_eV": [2.92, 3.43], "mean_tensile_surface_stress_averaged_over_directions_N_per_m": -0.1, "outer_atoms_move_out_from_slab_middle_A": [{"Li": -0.36}, {"Li": -0.25}]}, "structure": {"cell": {"a": 6.543}, "sites": [["Li", "4a", 0, 0, 0], ["Li", "4c", 0.25, 0.25, 0.25], ["Ag", "4b", 0.5, 0.5, 0.5], ["Sn", "4d", 0.75, 0.75, 0.75]], "relaxed_in": "r²SCAN", "starting_structure": "a measured one from the Crystallography Open Database", "slab": {"atoms": 32, "thickness_A": 15.1, "surface_cell": {"a": 4.63, "b": 8.01, "gamma": 90.0}}}, "ground_state": {"method": "r²SCAN", "program": "dft", "energy_above_hull_meV_per_atom": 0, "magnetic_order": "none"}, "notes_on_the_results": {"notes": ["Another cut of this face gives 0.62 J/m², as the mean of its two sides."]}, "run_times": {"this_property": ["The learned potential PET-OMat, first guess at the structure, which DFT may not use (4 atoms): 8 s on 4 vCPUs (Intel Xeon).", "The learned potential PET-OMat, screening and relaxations of candidate slabs, 3 runs (at most 112 atoms): from 17 s (1 face) to 59 s (8 faces) on 16 vCPUs, summing to 2.2 min.", "r²SCAN relaxation in a fixed cell (16 atoms, 64 k-points, cell with vacuum, 4 steps): 17 s on 4 vCPUs (AMD EPYC 9R45).", "r²SCAN relaxation in a fixed cell, 4 runs (cell with vacuum): from 36 s (32 atoms, 40 k-points, 4 steps) to 81 s (40 atoms, 36 k-points, 4 steps) on 16 vCPUs, summing to 3.6 min.", "r²SCAN single point, 7 runs: from 30 s (16 atoms, 144 k-points, cell with vacuum) to 2.2 min (8 atoms, 1,620 k-points) on 4 vCPUs, summing to 9.7 min.", "r²SCAN single point, 3 runs (cell with vacuum): from 39 s (20 atoms, 144 k-points) to 86 s (40 atoms, 81 k-points) on 16 vCPUs (Intel Xeon), summing to 2.8 min.", "Together these used 3.0 vCPU-hours.", "These runs were for 5 cuts of its faces together."]}}